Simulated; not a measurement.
{"series": "The size of Zn on a site of Co in metals", "what_changes": "the host", "about": "These values are gathered from the members' own records, and the series may have further members that aren't given here. A pair of members is compared in the methods that have both. The methods disagree on it if two put it in opposite orders, each by more than any stated margin, and it's otherwise too close to tell if one is within that margin. Signs are counted likewise. A percentage is null where the mean size is within the margin. Agreement between methods doesn't show that they're right.", "quantities": [{"quantity": "the relaxation volume, in Å³", "methods_and_checks": ["Plane-wave PAW DFT, from supercells' stresses, with each method on its own lattice. On about 4×4×4 k-points the main method (PBEsol, or RPBE in Fe, Co and Ni) missed 63 measured volumes of solutes and vacancies in elemental metals by just over 25% of their mean size on average, with every clear sign right, which narrowly fails a mark that was set beforehand. It was worst in iron and for both vacancies that were checked, whose contractions came out about twice the measured ones. No compound was checked. The series' departures from straight lines depend on the k-mesh, and are unsure."], "members": [{"member": "B20 CoSi", "PBEsol": 5.4, "r²SCAN": 5.5, "RPBE": 6.0}, {"member": "fluorite-type CoSi2", "PBEsol": 7.0, "r²SCAN": 7.0, "RPBE": 7.9}], "agreement": {"margin": 0.7, "all methods": {"on_each_member's_sign": {"agree": 2, "disagree": 0}, "on_each_pair's_order": {"agree": 1, "disagree": 0}}, "r²SCAN against PBEsol": {"on_each_member's_sign": {"agree": 2, "disagree": 0}, "on_each_pair's_order": {"agree": 1, "disagree": 0}, "mean_difference": 0.05, "mean_absolute_difference_as_percent_of_the_mean_size": 0.8, "mean_absolute_difference_in_changes_between_members_as_percent_of_their_mean_size": 6.2}, "RPBE against PBEsol": {"on_each_member's_sign": {"agree": 2, "disagree": 0}, "on_each_pair's_order": {"agree": 1, "disagree": 0}, "mean_difference": 0.75, "mean_absolute_difference_as_percent_of_the_mean_size": 12.1, "mean_absolute_difference_in_changes_between_members_as_percent_of_their_mean_size": 18.8}}}]}